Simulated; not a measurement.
{"fragment": "NH", "formula": "HN", "face": "Rh(111)", "about": "Part of a network of reactions for the thermal atomic layer deposition of Rh on itself. The slab was cut from the crystal at rev-vdW-DF2's lattice (a = 3.811 Å), and is 6.6 Å thick, with its lowest 50% of atoms held. In rev-vdW-DF2's tests of this slab with Cl, CO and an adatom, a finer k-mesh than the energies' moved an energy of adsorption by up to 0.01 eV (0.6%), a wider cell (where the site was the same) by 0.04 eV (2.1%), and more held layers by 0.06 eV (3.0%), where the percentages are of those energies' mean size. The clean slab has no moment in rev-vdW-DF2, but r²SCAN+rVV10 has a magnetic state that is 3 meV an atom lower, which isn't used.", "method": "Plane-wave PAW DFT. rev-vdW-DF2 made the structures and vibrations, from starts that learned potentials proposed, and r²SCAN+rVV10, optB88-vdW and RPBE are single points on those structures. optB88-vdW is close kin to rev-vdW-DF2, so their agreement shows little, and RPBE has no dispersion, so it binds large fragments too weakly. A star marks what is adsorbed. Each fragment is alone in its cell on a clean face, where a film that grows is crowded and rough. Energies are electronic, with no zero-point energy unless they say so. The slab is Rh64, with its lowest 32 atoms held, in a cell of 1.01 nm² by 22.5 Å, with a dipole correction. Its k-mesh is 2×2 shifted for structures and 3×3 shifted for energies, which are extrapolated from a Gaussian smearing of 0.2 eV. Each energy had a search for lower electronic states. rev-vdW-DF2's also tested for a magnet, and the other methods have spin only where it found one. Free molecules and solids were relaxed in rev-vdW-DF2 too, in cells and meshes of their own, and each method has one cutoff for them and the slab. Atoms count as bonded within 1.22 times the sum of their covalent radii plus 0.1 Å, and hollows of different stacking aren't told apart. Wavenumbers are with the slab held still, so by the reduced mass the stretch of a bond to one of its atoms is too low, by up to about half where that atom is much the lighter.", "search": "The learned potential PET-MAD relaxed 32 starts, which were made by docking it at random sites. It then tried 16 changes to the lowest. Another learned potential relaxed 48 more starts. DFT relaxed 2 of the proposed structures.", "known_errors": ["Against 9 binding energies of H, O and small molecules on Ru, Rh and Ir, derived from measurements, the mean absolute error was 0.33 eV (29% of the mean size) in rev-vdW-DF2, 0.49 (43%) in r²SCAN+rVV10, 0.33 (29%) in optB88-vdW and 0.29 (25%) in RPBE. In rev-vdW-DF2, all of them were too strong. RPBE's error is mostly that of NH₃ and two alkanes, which it binds too weakly or not at all. In rev-vdW-DF2, 7 differences between them of over 0.2 eV (0.61 on average) were 25% off, and 100% had the right sign. So rev-vdW-DF2 missed our pass mark (0.2 eV and 25%, with differences under 50% off and 85% right in sign). Trends between faces are barely tested. No measured case had a halogen, a precursor or a large ligand, or was on Mo or a compound.", "A random 75 early fragments were searched again, about three times as hard and from another seed. In rev-vdW-DF2 that found a state over 0.1 eV lower (3% of a mean formation energy) in 6 of them, by at most 0.8 eV. The larger ones among them had had about 50 to 65 starts on PET-MAD, where later ones have 112."], "formation_energy_eV": {"reaction": "NH3(g) → NH* + H2(g)", "rev-vdW-DF2": -0.25, "r²SCAN+rVV10": -0.28, "optB88-vdW": -0.24, "RPBE": 0.26, "range": "0.54 eV, 210% of their mean size (0.04 eV without RPBE)", "signs": "differ, but only by RPBE's"}, "in_rev-vdW-DF2": {"bonded": "N to 3 Rh", "bonds_to_the_slab_Å": {"N1–Rh(s)": [1.97, 1.98, 1.98]}, "own_bonds_Å": {"N1–H2": 1.03}, "bader_charge_e": -0.49, "bader_charges_e": {"N1": -0.9, "H2": 0.4}, "work_function_eV": {"clean": 5.43, "with_it": 5.1}, "d_band_centre_of_the_bonded_atoms_when_clean_eV": -1.77, "largest_move_of_a_slab_atom_Å": 0.11, "wavenumbers_cm-1": "405 417 546 717 719 3350", "poses_and_their_eV_above_it_on_the_structures_mesh": [["N to 3 Rh", 0.0], ["N to 3 Rh", 0.03]], "structure_Å": "N1 0.00 0.00 1.28; H2 0.00 0.00 2.31; Rh(s) 0.02 -1.59 0.10; Rh(s) -1.37 0.79 0.11; Rh(s) 1.38 0.78 0.10"}, "run_times": ["a search for a fragment's poses with the learned potential PET-MAD (66 atoms): 81 s on 16 vCPUs (AMD EPYC).", "relaxations with a learned potential, and not DFT (66 atoms): 3 s on one shared H100.", "rev-vdW-DF2 relaxation of a slab, 3 runs (64 to 66 atoms): 27 to 35 s each on 16 vCPUs (AMD EPYC).", "rev-vdW-DF2 single point on a slab, with a search for lower electronic states, 3 runs (64 to 66 atoms): 21 to 254 s each on 16 vCPUs (AMD EPYC).", "r²SCAN+rVV10 single point on a slab, with a search for lower electronic states, 2 runs (64 to 66 atoms): 99 to 103 s each on 16 vCPUs (AMD EPYC).", "optB88-vdW single point on a slab, with a search for lower electronic states, 2 runs (64 to 66 atoms): 43 to 62 s each on 16 vCPUs (AMD EPYC).", "RPBE single point on a slab, with a search for lower electronic states, 2 runs (64 to 66 atoms): 26 to 50 s each on 16 vCPUs (AMD EPYC).", "rev-vdW-DF2 force constants of an adsorbate by finite differences in the DFT code (66 atoms): 110 s on 16 vCPUs (AMD EPYC)."]}